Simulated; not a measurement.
{"formula": "La3Co2Sn7", "space_group": "Cmmm", "property": "magnetocrystalline anisotropy and orbital moments", "method": {"name": "r²SCAN with spin–orbit coupling, in the projected form, by second variation, summed by tetrahedra", "program": "dft", "known_error": "On 20 ferromagnetic metals in our tests, given their measured structures and orders, it had the measured easy direction for 16 and the anisotropy constant within a factor of two for 10, but another order can reverse its sign. r²SCAN has no unique form for spins that can tilt. On 60 random magnets with small cells, in the DFT code but with smearing, older PAW data and coarser k-meshes, the spin–orbit part in its multicollinear form, which we trust less, differed from the projected form's by a median of 21%, and had the other sign for 6. In the projected form, second variation came within 10% of self-consistent runs for 56 of the 58 of those that had both."}, "notes": ["The anisotropy is for 0 K, and includes the dipolar energy. We haven't tested the orbital moments against measurements.", "An element's sites are numbered as they come in the structure.", "The remaining notes are on the crystal's structure and ground state.", "r²SCAN puts the magnetic metals Cr, Fe and Co too low in energy beside many of their compounds, so one that has been made can seem unstable, most of all where that element is among its competing phases."], "caution": "The crystal's structure or ground state is in some doubt; see the notes after the results.", "structure": {"cell": {"a": 4.62, "b": 27.692, "c": 4.639}, "sites": [["La", "2a", 0, 0, 0], ["La", "4j", 0, 0.3153, 0.5], ["Co", "4i", 0, 0.1272, 0], ["Sn", "2c", 0.5, 0, 0.5], ["Sn", "4i", 0, 0.2174, 0], ["Sn", "4i", 0, 0.4094, 0], ["Sn", "4j", 0, 0.0907, 0.5]], "relaxed_in": "r²SCAN", "starting_structure": "a measured one from the Crystallography Open Database"}, "values": {"anisotropy_constant_MJ_per_m3": 0.065, "anisotropy_energy_meV_per_magnetic_atom": 0.06, "easy_axis": "b", "hard_axis": "a", "direction_is_clear_of_the_k_point_error": false, "orbital_moments_μB": {"spins along b": {"La1": -0.001, "Co": 0.071, "Sn1": -0.004}, "spins along c": {"La1": -0.002, "Co": 0.062, "Sn1": -0.007}}}, "ground_state": {"method": "r²SCAN", "program": "dft", "energy_above_hull_meV_per_atom": 4, "magnetic_order": "ferromagnetic"}, "notes_on_the_results": {"notes": ["Spin–orbit coupling is added to the collinear state by second variation. In r²SCAN the spin moments within atomic spheres are Co 0.66 μB.", "The easiest direction comes out as b. Spins along c cost 0.060 meV per magnetic atom more, and along a, the hardest, 0.089. The barrier between the first two is K = 0.065 MJ/m³, to within about 0.033 from the k-points and how they are summed. K is too near its error, so which direction is easier isn't settled.", "In meV per magnetic atom, the energy along c less that along b is made of +0.070 from spin–orbit coupling in second variation with smearing, −0.010 from removing the smearing and −0.001 from the dipolar fields between the atoms (without a sample's shape). Half the change in each element's spin–orbit energy is La +0.002, Co −0.016, Sn +0.072. That splits what two elements cause together equally between them, and would add up to the first part if second order were exact.", "Orbital moments are means over a site's atoms, projected on orthogonalised (Löwdin) atomic orbitals, in second variation, and positive where parallel to the atom's spin.", "The dipolar part is summed over the spin density of the run without spin–orbit coupling. It leaves out each atom's field on itself, taking an atom to be all the points that lie nearest to it.", "In its projected form, r²SCAN sees the spin density only along the direction that is being tested, so a tilt of the spins away from that direction has no exchange field.", "The finest k-mesh has 1,280 points. The directions' energies are summed on it by tetrahedra, which have no smearing but converge more slowly with the k-mesh. The density, the spin and orbital moments and the elements' shares have a Gaussian smearing of 0.1 eV. The PAW data and the cutoff, of 561 eV, are the defaults of the DFT code.", "The remaining notes are on the crystal's structure and ground state.", "DFT often gives a metal weak moments that the real one lacks, so this one's may not be real."]}, "run_times": {"this_property": ["r²SCAN single point (12 atoms, 160 k-points, spin-polarised): 1.9 min on 8 vCPUs (Intel Xeon).", "NumPy and SciPy, dipolar sum over the spin density: 13 s on 8 vCPUs (Intel Xeon).", "r²SCAN single point with force-theorem magnetic anisotropy, continued from the converged state, 2 runs (12 atoms, 160 k-points, spin-polarised): 4.3 min and 13 min (1,280-point k-mesh for the non-self-consistent bands) on 8 vCPUs (Intel Xeon).", "Together these used 2.5 vCPU-hours."]}}